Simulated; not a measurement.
{"material": "amorphous Ta₅₅Hf₂₇Al₁₈ oxide", "nominal_atomic_percent": {"Al": 5.65, "Hf": 8.48, "O": 68.6, "Ta": 17.27}, "how_its_cells_were_made": "The learned potential PET-MAD-S 1.6 cooled 6 melts of about 99 atoms (starting temperature 4000 to 4500 K) at 89 to 99 K/ps, with its pressure corrected to DFT's, to 45% of their starting temperature, and then to 300 K in a few ps. VASP, in r²SCAN+rVV10 without spin, then relaxed each glass's atoms and volume at 0 K. Springs kept the hot anions from pairing. So fast a quench leaves more disorder than a real glass has, and the composition may really crystallise or unmix.", "cell": "Number 1 of 6. One cell's values scatter about the glass's.", "atoms_in_the_cell": {"Al": 6, "Hf": 8, "O": 70, "Ta": 18}, "structure": {"method": "A learned potential's quench, last relaxed in r²SCAN+rVV10 by our DFT code.", "cubic_cell_side_angstrom": 10.865, "positions_angstrom": {"Al": [[7.2, 10.74, 0.9], [3.6, 0.59, 0.88], [7.64, 4.19, 5.93], [10.33, 0.52, 4.49], [10.09, 9.79, 10.71], [0.13, 8.71, 5.22]], "Hf": [[1.77, 6.76, 3.63], [5.62, 2.51, 1.69], [5.34, 8.87, 1.76], [2.22, 3.99, 0.89], [2.56, 9.09, 10.02], [10.14, 5.48, 6.24], [1.5, 4.96, 8.59], [7.27, 9.26, 9.16]], "O": [[10.02, 1.3, 2.94], [6.84, 10.39, 5.33], [5.43, 0.53, 1.2], [3.7, 9.6, 0.8], [9.02, 9.16, 8.12], [2.56, 5.63, 7.01], [0.79, 5.25, 4.77], [1.05, 10.28, 4.68], [8.15, 5.87, 6.52], [1.85, 7.79, 5.57], [6.88, 4.67, 2.23], [5.74, 1.63, 3.58], [10.84, 7.72, 3.7], [3.08, 5.14, 9.99], [4.77, 6.66, 7.54], [5.12, 1.6, 6.48], [5.45, 6.9, 1.33], [7.79, 1.52, 1.38], [2.51, 0.4, 10.28], [7.48, 1.84, 8.28], [7.45, 9.46, 2.28], [6.68, 4.28, 7.56], [8.69, 3.33, 10.4], [1.79, 3.11, 9.46], [1.47, 1.22, 7.67], [4.13, 7.7, 9.88], [0.46, 9.54, 6.88], [3.4, 3.22, 5.39], [10.62, 6.01, 8.12], [10.15, 9.08, 1.45], [2.6, 0.53, 2.39], [3.02, 9.56, 7.9], [5.68, 7.5, 3.63], [10.18, 7.52, 6.27], [8.93, 4.56, 4.56], [10.05, 7.76, 10.06], [10.49, 0.64, 0.28], [1.38, 5.79, 1.9], [1.9, 3.46, 2.96], [9.63, 3.93, 2.03], [0.56, 5.23, 10.46], [3.56, 5.91, 4.0], [3.25, 0.26, 5.37], [9.41, 0.92, 6.03], [2.62, 8.46, 3.03], [6.09, 4.72, 4.88], [4.82, 9.89, 3.51], [9.17, 3.62, 6.9], [6.25, 10.38, 7.96], [7.31, 7.28, 9.03], [4.69, 3.71, 3.14], [5.97, 2.76, 10.56], [0.54, 9.76, 9.47], [6.25, 9.34, 0.04], [6.08, 5.25, 9.68], [7.18, 2.52, 5.54], [3.65, 2.43, 0.96], [9.44, 6.6, 1.69], [9.53, 9.7, 4.34], [8.17, 7.01, 3.67], [0.66, 2.64, 0.65], [4.21, 8.59, 5.84], [4.05, 5.08, 1.35], [10.23, 1.72, 8.78], [6.7, 7.81, 6.39], [1.57, 7.95, 0.42], [0.58, 1.98, 5.14], [8.41, 10.3, 10.48], [0.76, 3.83, 6.89], [1.76, 7.53, 8.55]], "Ta": [[5.1, 5.62, 3.02], [8.54, 5.25, 2.86], [6.61, 6.28, 7.66], [3.05, 7.43, 7.05], [0.94, 1.47, 9.88], [9.1, 8.51, 2.9], [0.17, 6.74, 0.56], [4.64, 6.06, 10.56], [9.63, 2.15, 1.35], [7.19, 3.36, 9.37], [10.4, 2.21, 7.0], [6.79, 0.88, 6.71], [5.86, 8.77, 5.07], [5.29, 2.86, 4.87], [2.93, 10.19, 3.69], [10.55, 8.15, 8.16], [2.04, 10.63, 6.72], [1.69, 3.51, 4.76]]}}, "density": {"method": "The volume that VASP's r²SCAN+rVV10 gave after the learned potential's quench.", "known_error": "It was 4% from the measured density (root mean square) in 45 oxide glasses and dense films.", "g_per_cm3": 7.73}, "thermal_conductivity": {"method": "Calculated by the harmonic theory of Allen and Feldman, in r²SCAN+rVV10 without spin, by our plane-wave PAW DFT code. That relaxed the cell's atoms again at its volume, to 0.003 eV/Å, and found its force constants by perturbation theory, at 500 eV and Γ. They were interpolated to 4×4×4 wavevectors, with the long-ranged forces of the Born charges. A mode's diffusivity sums its couplings to the others by the heat flux, and we gave that sum's delta function a Gaussian's standard deviation of 1.2 meV, which is four spacings of the lower half of the modes. The modes have Bose–Einstein statistics, and the structure is frozen at every temperature. Anharmonicity, the long free paths of sound waves, any electrons' heat and a film's interfaces are left out.", "known_error": "It usually reads low, and it failed its check on films. For about 55 bulk oxide glasses at room temperature, it gave a median 0.8 of the measured value, and 0.65 to 1.1 for eight in ten. About a quarter of those were measured as diffusivities, which we multiplied by our own heat capacities. For 19 oxide and nitride films the median was 0.8 too, but that range was 0.5 to 1.6, and it predicted the changes between one laboratory's films no better than assuming none. In–Zn and In–Ga–Zn oxides read 0.45 to 0.75, and no oxide of Hf or Zr could be checked. Other temperatures are nearly unchecked, and the cold values can be much lower still, as Si₃N₄'s was at 100 K.", "at_300_k_w_per_m_k": 0.714, "along_x_y_and_z_at_300_k_w_per_m_k": [0.697, 0.727, 0.719], "by_temperature_w_per_m_k": {"100 K": 0.353, "150 K": 0.484, "200 K": 0.583, "250 K": 0.658, "300 K": 0.714, "400 K": 0.787, "500 K": 0.83, "600 K": 0.856}}, "dielectric_response": {"method": "Perturbation theory in r²SCAN+rVV10 by our DFT code, on a shifted 2×2×2 mesh, with the ions' part from the harmonic modes at Γ. One soft mode can dominate that part in a cell.", "known_error": "These weren't themselves checked against measurements. In 356 oxide cells both constants were a median 2% above those of a method in VASP, whose static constant erred by about 25% against measured oxides. That one was 1.6 to 1.8 times too high for five of nine films with much La or Zr, and only 0.4 to 0.6 of the four highest measured constants, those of Nb₂O₅, SrTa₂O₆, LaLuO₃ and a bismuth borate.", "electronic_dielectric_constant": 4.15, "static_dielectric_constant": 18.7, "mean_born_charges_e": {"Al": 3.23, "Hf": 5.3, "O": -2.33, "Ta": 5.62}}, "run_times": ["r²SCAN+rVV10 relaxation, perturbation theory with a field and Allen–Feldman sums in our DFT code (102 atoms): 629 s on 16 vCPUs (AMD EPYC)."]}